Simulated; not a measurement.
{"formula": "NaSr2Cd2Sb3", "space_group": "Pnma", "property": "effective masses", "method": {"name": "r²SCAN+rVV10 without spin–orbit coupling or phonons, as the bare bands' conductivity masses, averaged over each edge's carriers at 300 K", "program": "The DFT code and BoltzTraP2 26.3.1", "known_error": "In our tests against HSE06 with spin–orbit coupling, r²SCAN's mean masses were 8% off for the electrons of 12 semiconductors and 13% off for the holes of nine, which were mostly too light."}, "notes": ["A carrier's mass is the harmonic mean over directions.", "The distance to the next band is the least at one k-point, among the states within 0.1 eV of the edge.", "Spin–orbit coupling on its heavy atoms can change the masses markedly.", "The remaining notes are on the crystal's structure and ground state.", "Without spin–orbit coupling, a narrow gap in r²SCAN+rVV10 of a compound of Sb, Te, Hg or Tl can be too wide as well as too narrow.", "With spin–orbit coupling a gap in r²SCAN+rVV10 is usually too narrow, so it needn't be nearer the real one than the gap without."], "caution": "The crystal's structure or ground state is in some doubt; see the notes after the results.", "values": {"electron_mass_mₑ": 0.28, "electron_masses_by_direction_mₑ": {"along b": 0.13, "along c": 0.53, "along a": 0.82}, "electron_density_of_states_mass_mₑ": 0.38, "effective_density_of_conduction_states_at_300_K_per_cm3": 5.9e+18, "conduction_bottom_at": "Γ", "distance_to_the_next_conduction_band_eV": 0.19, "hole_mass_mₑ": 0.35, "hole_masses_by_direction_mₑ": {"along b": 0.15, "along a": 0.84, "along c": 1.4}, "hole_density_of_states_mass_mₑ": 0.56, "effective_density_of_valence_states_at_300_K_per_cm3": 1.1e+19, "valence_top_at": "Γ", "distance_to_the_next_valence_band_eV": 0.0}, "structure": {"cell": {"a": 12.626, "b": 4.769, "c": 16.154}, "sites": [["Na", "4c", 0.0982, 0.25, 0.0528], ["Sr", "4c", 0.1261, 0.25, 0.7868], ["Sr", "4c", 0.3933, 0.25, 0.9271], ["Cd", "4c", 0.144, 0.25, 0.2836], ["Cd", "4c", 0.1932, 0.25, 0.5803], ["Sb", "4c", 0.3019, 0.25, 0.4241], ["Sb", "4c", 0.3688, 0.25, 0.6917], ["Sb", "4c", 0.4286, 0.25, 0.1312]], "relaxed_in": "r²SCAN+rVV10", "starting_structure": "a calculated one from the Materials Cloud three-dimensional crystals database, as copied in the data set Massive Atomic Diversity"}, "ground_state": {"method": "r²SCAN+rVV10", "program": "dft", "energy_above_hull_meV_per_atom": 0, "magnetic_order": "none"}, "notes_on_the_results": {"notes": ["The remaining notes are on the crystal's structure and ground state.", "The ground state's band edges weren't searched for again with spin–orbit coupling, so its gap with that may be too wide."]}, "run_times": {"this_property": ["r²SCAN+rVV10 single point with band energies, 6 runs (32 atoms, 32 k-points): from 32 s (bands at 18 k-points) to 3.8 min (bands at 205 k-points) on 16 vCPUs (AMD EPYC), summing to 14 min.", "BoltzTraP2, band interpolation and Boltzmann transport (32 atoms, 9 bands, 376 irreducible k-points): 5 s on 4 vCPUs (Intel Xeon).", "Together these used 3.7 vCPU-hours."]}}